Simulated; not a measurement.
{"formula": "Cs3BaCa2I9", "space_group": "P-3m1", "property": "Bader charges", "method": {"name": "r²SCAN+rVV10, with Bader's analysis of the density", "program": "our DFT code", "known_error": "In our tests on over 100 crystals, our DFT code's and VASP's mean charges of an element differed by 0.01 e in the median, and by about 0.3 e at most, in perchlorates, where our DFT code's match a calculation with all the electrons."}, "notes": ["A Bader charge is not an oxidation state: in a salt it's usually smaller, and in an alloy it also counts how the atoms share the space.", "Our own script averages the atoms' charges, and gives any maximum of the density on a bond between two like atoms of a non-metal or metalloid to those atoms.", "The values leave out spin–orbit coupling.", "The remaining notes are on the crystal's structure and ground state.", "The gap of a halide in r²SCAN+rVV10 is typically 25 to 35% too narrow, by our tests.", "With spin–orbit coupling a gap in r²SCAN+rVV10 is usually too narrow, so it needn't be nearer the real one than the gap without."], "structure": {"cell": {"a": 8.779, "c": 11.202}, "sites": [["Cs", "1a", 0, 0, 0], ["Cs", "2d", "1/3", "2/3", 0.2947], ["Ba", "1b", 0, 0, 0.5], ["Ca", "2d", "1/3", "2/3", 0.8429], ["I", "3e", 0.5, 0, 0], ["I", "6i", 0.1696, 0.8304, 0.6869]], "relaxed_in": "r²SCAN+rVV10", "starting_structure": "a calculated one from the Alexandria database"}, "values": {"mean_charges_e": {"Cs": 0.88, "Ba": 1.48, "Ca": 1.51, "I": -0.79}, "mean_basin_volumes_Å3": {"Cs": 46.4, "Ba": 27.9, "Ca": 14.1, "I": 58.4}}, "ground_state": {"method": "r²SCAN+rVV10", "program": "our DFT code", "energy_above_hull_meV_per_atom": 68, "magnetic_order": "none"}, "notes_on_the_results": {"notes": ["The basins leave out 4% of the cell, where the density is under 0.001 electrons per bohr³."]}, "run_times": {"this_property": ["Our DFT code, r²SCAN+rVV10 single point with Bader charges (15 atoms, 72 k-points): 14 s on 16 vCPUs (AMD EPYC)."]}}